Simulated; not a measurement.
{"formula": "MgGaAlO4", "space_group": "P4_122", "property": "Raman spectrum", "method": {"name": "harmonic modes at Γ, from force constants, Born charges and Raman tensors by perturbation theory in r²SCAN, with Placzek's formula for a powder's areas at 532 nm and 300 K, off resonance", "program": "The DFT code, with our own scripts for the modes, their symmetries and their areas", "known_error": "In our tests on 40 insulators, half of 110 measured Raman lines were met within 1.4%, and nine in ten within 7%; the line of largest area was the one that is measured strongest in 8 of 10 crystals (whose spectra we took from memory), and no efficiency was set against a measured one."}, "notes": ["Strongest means of largest area. Widths aren't calculated, and a narrow line may stand taller.", "Only a few kinds of bond are examined in naming a mode's motion, so it may also stretch others.", "Stability away from Γ wasn't calculated.", "The remaining notes are on the crystal's structure and ground state.", "The gap in r²SCAN is typically 20 to 30% too narrow, by our tests."], "values": {"lines_allowed_by_symmetry": 50, "strongest_line_cm-1": 762, "strongest_line_percent_of_area": 50, "strongest_line_efficiency_1e-9_per_cm_per_sr": 36, "total_efficiency_1e-9_per_cm_per_sr": 71, "lines": [{"frequency_cm-1": 169, "symmetry": "B1", "area_percent_of_strongest": "<1", "kinetic_energy_and_motion": "Ga 65%, O 17%"}, {"frequency_cm-1": 171, "symmetry": "A1", "area_percent_of_strongest": 1, "kinetic_energy_and_motion": "Ga 65%, O 16%"}, {"frequency_cm-1": 191, "symmetry": "B2", "area_percent_of_strongest": "<1", "kinetic_energy_and_motion": "Ga 73%"}, {"frequency_cm-1": 211, "symmetry": "B1", "area_percent_of_strongest": "<1", "kinetic_energy_and_motion": "Ga 85%, O 15%"}, {"frequency_cm-1": 216, "symmetry": "E", "area_percent_of_strongest": "<1", "kinetic_energy_and_motion": "Ga 84%"}, {"frequency_cm-1": 218, "symmetry": "E", "area_percent_of_strongest": "<1", "kinetic_energy_and_motion": "Ga 82%"}, {"frequency_cm-1": 221, "symmetry": "B2", "area_percent_of_strongest": "<1", "kinetic_energy_and_motion": "O 35%, Mg 29%, Al 21%"}, {"frequency_cm-1": 238, "symmetry": "E", "area_percent_of_strongest": "<1", "kinetic_energy_and_motion": "Mg 43%, Al 28%, O 20%"}, {"frequency_cm-1": 242, "symmetry": "B1", "area_percent_of_strongest": "<1", "kinetic_energy_and_motion": "Mg 52%, Al 29%, O 17%"}, {"frequency_cm-1": 248, "symmetry": "E", "area_percent_of_strongest": "<1", "kinetic_energy_and_motion": "Ga 44%, O 27%, Mg 15%"}, {"frequency_cm-1": 317, "symmetry": "E", "area_percent_of_strongest": "<1", "kinetic_energy_and_motion": "Mg 48%, Al 32%, O 19%"}, {"frequency_cm-1": 334, "symmetry": "B2", "area_percent_of_strongest": "<1", "kinetic_energy_and_motion": "Mg 50%, O 38%"}, {"frequency_cm-1": 335, "symmetry": "E", "area_percent_of_strongest": "<1", "kinetic_energy_and_motion": "O 56%, Al 23%, Mg 20%"}, {"frequency_cm-1": 351, "symmetry": "A1", "area_percent_of_strongest": 1, "kinetic_energy_and_motion": "O 52%, Mg 36%"}, {"frequency_cm-1": 366, "symmetry": "E", "area_percent_of_strongest": "<1", "kinetic_energy_and_motion": "O 75%, Al 15%"}, {"frequency_cm-1": 371, "symmetry": "A1", "area_percent_of_strongest": "<1", "kinetic_energy_and_motion": "O 50%, Mg 33%"}, {"frequency_cm-1": 375, "symmetry": "B1", "area_percent_of_strongest": "<1", "kinetic_energy_and_motion": "O 46%, Ga 24%, Al 22%"}, {"frequency_cm-1": 383, "symmetry": "B2", "area_percent_of_strongest": "<1", "kinetic_energy_and_motion": "O 86%"}, {"frequency_cm-1": 392, "symmetry": "B2", "area_percent_of_strongest": "<1", "kinetic_energy_and_motion": "Al 51%, O 25%, Mg 23%"}, {"frequency_cm-1": 395, "symmetry": "E", "area_percent_of_strongest": "<1", "kinetic_energy_and_motion": "O 87%"}, {"frequency_cm-1": 399, "symmetry": "A1", "area_percent_of_strongest": 2, "kinetic_energy_and_motion": "Al 46%, O 41%"}, {"frequency_cm-1": 438, "symmetry": "B2", "area_percent_of_strongest": "<1", "kinetic_energy_and_motion": "O 62%, Al 20%"}, {"frequency_cm-1": 446, "symmetry": "B1", "area_percent_of_strongest": "<1", "kinetic_energy_and_motion": "O 73%, Mg 18%"}, {"frequency_cm-1": 449, "symmetry": "E", "area_percent_of_strongest": "<1", "kinetic_energy_and_motion": "O 75%, Mg 20%"}, {"frequency_cm-1": 455, "symmetry": "A1", "area_percent_of_strongest": "<1", "kinetic_energy_and_motion": "O 77%"}, {"frequency_cm-1": 464, "symmetry": "E", "area_percent_of_strongest": "<1", "kinetic_energy_and_motion": "Mg 53%, O 36%"}, {"frequency_cm-1": 483, "symmetry": "E", "area_percent_of_strongest": "<1", "kinetic_energy_and_motion": "O 62%, Al 35%; stretches Al–O"}, {"frequency_cm-1": 486, "symmetry": "B1", "area_percent_of_strongest": "<1", "kinetic_energy_and_motion": "O 76%, Al 21%; stretches Al–O"}, {"frequency_cm-1": 496, "symmetry": "B2", "area_percent_of_strongest": "<1", "kinetic_energy_and_motion": "O 47%, Mg 44%"}, {"frequency_cm-1": 505, "symmetry": "E", "area_percent_of_strongest": 2, "kinetic_energy_and_motion": "O 73%, Al 19%"}, {"frequency_cm-1": 516, "symmetry": "E", "area_percent_of_strongest": "<1", "kinetic_energy_and_motion": "Al 46%, Mg 23%, O 18%"}, {"frequency_cm-1": 521, "symmetry": "B1", "area_percent_of_strongest": "<1", "kinetic_energy_and_motion": "O 90%"}, {"frequency_cm-1": 535, "symmetry": "E", "area_percent_of_strongest": "<1", "kinetic_energy_and_motion": "O 92%; stretches Al–O"}, {"frequency_cm-1": 544, "symmetry": "E", "area_percent_of_strongest": "<1", "kinetic_energy_and_motion": "O 88%"}, {"frequency_cm-1": 561, "symmetry": "B2", "area_percent_of_strongest": "<1", "kinetic_energy_and_motion": "O 95%"}, {"frequency_cm-1": 577, "symmetry": "A1", "area_percent_of_strongest": 1, "kinetic_energy_and_motion": "O 96%"}, {"frequency_cm-1": 582, "symmetry": "B1", "area_percent_of_strongest": 10, "kinetic_energy_and_motion": "O 93%; stretches Ga–O"}, {"frequency_cm-1": 585, "symmetry": "E", "area_percent_of_strongest": 1, "kinetic_energy_and_motion": "O 65%, Al 18%"}, {"frequency_cm-1": 597, "symmetry": "B1", "area_percent_of_strongest": 2, "kinetic_energy_and_motion": "O 79%"}, {"frequency_cm-1": 604, "symmetry": "A1", "area_percent_of_strongest": 7, "kinetic_energy_and_motion": "O 77%"}, {"frequency_cm-1": 621, "symmetry": "A1", "area_percent_of_strongest": "<1", "kinetic_energy_and_motion": "O 92%; stretches Ga–O and Al–O"}, {"frequency_cm-1": 624, "symmetry": "B2", "area_percent_of_strongest": "<1", "kinetic_energy_and_motion": "O 61%, Al 30%; stretches Al–O"}, {"frequency_cm-1": 630, "symmetry": "B2", "area_percent_of_strongest": "<1", "kinetic_energy_and_motion": "Al 40%, O 37%, Mg 21%"}, {"frequency_cm-1": 633, "symmetry": "E", "area_percent_of_strongest": 9, "kinetic_energy_and_motion": "O 82%; stretches Al–O and Ga–O"}, {"frequency_cm-1": 644, "symmetry": "E", "area_percent_of_strongest": 32, "kinetic_energy_and_motion": "O 89%; stretches Al–O and Ga–O"}, {"frequency_cm-1": 664, "symmetry": "B1", "area_percent_of_strongest": 17, "kinetic_energy_and_motion": "O 95%; stretches Ga–O and Al–O"}, {"frequency_cm-1": 718, "symmetry": "E", "area_percent_of_strongest": 2, "kinetic_energy_and_motion": "O 88%; stretches Ga–O and Al–O"}, {"frequency_cm-1": 747, "symmetry": "B2", "area_percent_of_strongest": "<1", "kinetic_energy_and_motion": "O 99%; stretches Ga–O"}, {"frequency_cm-1": 762, "symmetry": "E", "area_percent_of_strongest": 3, "kinetic_energy_and_motion": "O 88%; stretches Ga–O"}, {"frequency_cm-1": 762, "symmetry": "A1", "area_percent_of_strongest": 100, "kinetic_energy_and_motion": "O 100%; stretches Ga–O"}], "optical_modes_by_where_symmetry_allows_them": {"Raman": "9A1 + 10B1 + 11B2", "infrared": "11A2", "Raman and infrared": "20E"}, "mean_electronic_permittivity": 3.24}, "structure": {"cell": {"a": 5.769, "c": 8.107}, "sites": [["Mg", "4a", 0, 0.2483, 0], ["Ga", "4c", 0.254, 0.254, 0.375], ["Al", "4b", 0.5, 0.2478, 0], ["O", "8d", 0.0183, 0.2653, 0.7474], ["O", "8d", 0.2648, 0.4854, 0.985]], "relaxed_in": "r²SCAN", "starting_structure": "a calculated one from the Open Quantum Materials Database"}, "ground_state": {"method": "r²SCAN", "program": "dft", "energy_above_hull_meV_per_atom": 0, "magnetic_order": "none"}, "notes_on_the_results": {"notes": ["In the vibration at 762 cm⁻¹, with the largest move of an atom taken as 0.1 Å, the first-order changes of length include +0.09 to +0.10 Å for Ga–O (1.86 to 1.88 Å long, and changing most at 1.88), −0.07 to −0.05 Å for Al–O (1.89 to 1.93 Å long, and changing most at 1.89) and −0.04 Å for Mg–O (2.03 to 2.05 Å long).", "For the three strongest lines, the sites with at least 15% of the kinetic energy are: O2 (55%) and O1 (45%) in the A1 line at 762 cm⁻¹; O2 (54%) and O1 (35%) in the E line at 644 cm⁻¹; O1 (66%) and O2 (29%) in the B1 line at 664 cm⁻¹. An element's sites are numbered in the structure's order.", "Polar modes are given at their transverse frequencies, with only the Raman area that is scattered within about 15 cm⁻¹ of those. Their longitudinal and oblique waves scatter at other frequencies, up to 808 cm⁻¹, and are left out of the lines, the total and the shares."]}, "run_times": {"this_property": ["r²SCAN DFPT Γ-point phonons, permittivity and Born charges with their ground state (28 atoms, 36 k-points, further k-points of its own for the field's response): 7 s on one H100 GPU.", "r²SCAN DFPT Raman tensors and χ⁽²⁾ with their ground state (28 atoms, 18 k-points, 48-point k-mesh for the density and further k-points of its own for the field's response): 81 s on 16 vCPUs (AMD EPYC).", "Together these used 22 vCPU-minutes and 7 s of an H100."]}}